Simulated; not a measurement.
{"material": "amorphous InGaZnO₄", "defect": "interstitial H", "method": "These results are calculated by density functional theory, in the hybrid HSE06 unless a key names another functional. The film is modelled by 6 periodic cells, with no surface, which were chosen from 8 for a low energy and a wide gap. First the learned potential PET-MAD-S 1.6 quenched them from the melt at about 60 K/ps, with springs to keep hot anions from pairing. r²SCAN then aged each by keeping whichever of over 100 local disturbances lowered it, and r²SCAN+rVV10 relaxed it to zero stress. Plain r²SCAN then relaxed its atoms once more. Each site is a random hollow of a cell. The film only relaxes about the defect, and isn't melted or annealed with it, so an impurity that was there during growth may be bonded otherwise. The search can move the defect by a bond or more, and to another place at each charge. Our plane-wave PAW DFT code relaxed each charge at fixed volume and spin, first in r²SCAN (500 eV) from distorted starts and from the neighbouring charges' structures, and then in HSE06 (450 eV) from the best of those, at the k-point (¼, ¼, ¼), with Γ too for the band edges. Spin–orbit coupling and zero-point motion are left out. Charged cells have Kumagai and Oba's correction, and vertical levels that of Gake et al., both in our own code, with the film's dielectric constants from perturbation theory in r²SCAN, at Γ in one to three of its cells.", "known_error": "In our tests, mostly on vacancies, H and main-group guests in oxides and nitrides, a site's thermodynamic level in HSE06 moved by 0.05 eV in VASP at the same structures (root mean square), by 0.2 in a cell four times as large, and by 0.2 with 60% more starts, which moved a mean of six sites by 0.1. Most hardly moved, and a few by 1 eV or more. Those starts moved HSE06's vertical levels by 0.4 eV, and formation energies in both HSE06 and r²SCAN by 0.2, apart from two sites in Si₃N₄. Where we compared them, HSE06's gaps of such cells lay from about 1.5 eV under measured ones (SiO₂ and AlN) to about 1 over (Nb₂O₅), so whether a level near an edge is in a real film's gap isn't settled.", "check_against_measurements": "In HSE06, eleven vertical levels in amorphous oxides were 0.9 eV from measured absorption, photoemission and detrapping energies (root mean square), which misses our bar of 0.6, though an absorption also has the attraction that these leave out. The error in a change was 1.2 eV, against 2.1 for predicting none. HSE06's thermodynamic levels in two silicate glasses failed against redox potentials in melts: under 80% of pairs were in order, and changes were worse than predicting none. A melt compensates each charge and these cells don't, and the errors follow the defect's charge, by about 1 eV for each unit.", "definitions": "A level is the Fermi level at which two relaxed charges are equal in energy, whatever barrier lies between them. A vertical level keeps the atoms of its first charge, and has no attraction between electron and hole. Each method's edges are its own highest filled and lowest empty levels of the same cell with nothing added. They can be tail states, and they and the film's own traps can lie on the miscoordinated atoms that a fast quench leaves. U is the level at which a charge gains an electron less that at which it loses one. It is given only at sites where every carrier is on or beside the defect, so its mean needn't be the difference of the mean levels. A carrier counts as spread if under about half of it lies in a sphere of 15 atoms' volume. So small a cell can't hold a shallow, hydrogen-like state. A state with no unpaired electron is spin-restricted. Each method has its own state of each charge, which is the lowest that it found, except that one with a spread carrier has to be 0.7 eV lower to count, and one with a carrier trapped elsewhere 0.5 eV. Charges that weren't tried can be lower, as the film itself can trap further carriers. A bond is any contact within 0.45 Å of the covalent radii's sum that no third atom bridges at over 80°. Formation energies have the Fermi level at the method's own valence edge, and exchange atoms with H₂ molecules. They leave out what the glass itself gained, where undoing the defect shows a gain. An atom's spin or share is that in its Voronoi cell.", "charges_tried": ["+1", "0", "−1"], "site": "1 of 12", "place_angstrom": [10.45, 6.15, 1.0], "the_host_cells_atoms_by_number_of_bonds_in_r2scan": {"Ga": {"4": 6, "5": 8, "6": 1}, "In": {"5": 6, "6": 9}, "O": {"2": 1, "3": 20, "4": 38, "5": 1}, "Zn": {"4": 11, "5": 3, "6": 1}}, "structure_before_relaxing_made_from_the_r2scan_host": {"lattice_angstrom": [[10.942, -0.154, -0.306], [-0.154, 10.827, 0.158], [-0.302, 0.157, 10.75]], "positions_angstrom": {"Ga1": [3.92, 10.62, 8.98], "Ga2": [4.67, 2.75, 1.48], "Ga3": [8.18, 0.43, 5.32], "Ga4": [5.01, 9.77, 6.33], "Ga5": [0.41, 10.18, 9.8], "Ga6": [4.98, 7.7, 8.51], "Ga7": [7.88, 6.59, 10.1], "Ga8": [2.89, 10.76, 1.01], "Ga9": [5.82, 5.01, 3.67], "Ga10": [0.45, 5.38, 10.34], "Ga11": [8.26, 3.6, 6.56], "Ga12": [8.92, 6.56, 2.73], "Ga13": [6.26, 7.88, 3.9], "Ga14": [7.44, 6.81, 6.64], "Ga15": [8.37, 9.06, 1.46], "In16": [-0.2, 1.94, 5.29], "In17": [5.55, 2.37, 5.08], "In18": [5.66, 10.84, 2.97], "In19": [5.35, 5.43, 0.11], "In20": [1.69, 7.91, 7.05], "In21": [1.86, 0.28, 6.72], "In22": [2.35, 1.67, 3.27], "In23": [3.07, 6.03, 2.58], "In24": [0.12, 4.09, 2.6], "In25": [2.75, 7.51, -0.29], "In26": [2.45, 4.02, 5.53], "In27": [0.57, 8.9, 2.4], "In28": [7.82, 9.44, 8.82], "In29": [8.68, 3.73, 10.2], "In30": [10.15, 1.23, 0.97], "O31": [9.84, 9.07, 9.24], "O32": [10.08, 5.34, 3.38], "O33": [4.79, 6.64, 4.02], "O34": [7.09, 9.92, 10.76], "O35": [3.82, 6.34, 9.24], "O36": [3.52, 3.52, 7.54], "O37": [9.29, 3.31, 8.1], "O38": [1.39, 9.42, 11.23], "O39": [9.79, 8.13, 3.26], "O40": [4.58, 4.26, 5.17], "O41": [9.6, 5.67, 9.81], "O42": [1.33, 4.12, 9.21], "O43": [6.87, 3.57, 4.03], "O44": [8.33, 0.29, 7.45], "O45": [0.33, 1.56, 7.42], "O46": [2.93, 1.9, 1.26], "O47": [1.66, 6.07, 0.93], "O48": [4.3, 7.04, 1.15], "O49": [4.81, 9.42, 4.46], "O50": [6.53, 3.07, 7.01], "O51": [3.78, 11.0, 7.17], "O52": [2.11, 4.25, 3.4], "O53": [8.77, 2.26, 5.42], "O54": [2.21, -0.34, 2.62], "O55": [9.93, 10.03, 1.48], "O56": [2.04, 1.89, 5.3], "O57": [8.43, 5.36, 6.09], "O58": [6.29, 0.52, 5.81], "O59": [7.02, 4.96, 10.36], "O60": [2.82, 0.84, 9.75], "O61": [5.72, 6.28, 7.21], "O62": [6.14, 7.41, 10.08], "O63": [4.22, 3.69, 10.53], "O64": [6.76, 8.94, 2.45], "O65": [2.45, 5.96, 6.43], "O66": [1.06, 6.87, 9.0], "O67": [7.18, 8.17, 5.47], "O68": [4.83, 4.52, 2.15], "O69": [5.95, 9.24, 7.88], "O70": [6.26, 1.79, 1.43], "O71": [7.18, 6.3, 3.23], "O72": [4.48, 1.68, 3.42], "O73": [1.47, 9.47, 5.53], "O74": [0.13, 1.08, 10.25], "O75": [8.47, 7.42, 11.72], "O76": [7.66, 0.65, 3.5], "O77": [-0.36, 7.47, 6.56], "O78": [9.75, 10.63, 5.23], "O79": [3.97, 8.96, 9.68], "O80": [1.44, 9.65, 8.36], "O81": [11.18, 1.84, 2.84], "O82": [5.44, 1.08, 9.13], "O83": [4.58, 10.18, 1.33], "O84": [0.31, 4.06, 5.92], "O85": [2.0, 7.68, 3.3], "O86": [8.15, 7.33, 8.29], "O87": [9.11, 3.06, 1.6], "O88": [3.84, 8.24, 6.88], "O89": [8.72, 1.49, -0.64], "O90": [0.32, 3.55, 0.58], "Zn91": [0.23, 3.51, 7.78], "Zn92": [1.79, 2.4, -0.31], "Zn93": [9.68, 1.3, 8.42], "Zn94": [5.19, 4.44, 7.19], "Zn95": [7.72, 2.47, 2.73], "Zn96": [6.65, 0.99, 10.67], "Zn97": [2.66, 5.19, 8.29], "Zn98": [6.65, 1.21, 7.69], "Zn99": [10.31, 8.85, 5.02], "Zn100": [5.57, 8.6, 0.63], "Zn101": [10.29, 5.62, 5.32], "Zn102": [4.0, 2.49, 9.1], "Zn103": [2.89, 9.17, 4.14], "Zn104": [4.2, 6.64, 5.83], "Zn105": [10.15, 7.34, 8.29], "H106": [10.45, 6.15, 1.0]}}, "gap_in_hse06_ev": 2.77, "gap_in_r2scan_ev": 1.57, "levels": [{"charges": "+1/0", "above_valence_edge_in_hse06_ev": null, "below_conduction_edge_in_hse06_ev": null, "notes_on_hse06": ["Here there is no value, as a carrier is spread over the cell at charge 0."]}, {"charges": "0/−1", "above_valence_edge_in_hse06_ev": null, "below_conduction_edge_in_hse06_ev": null, "notes_on_hse06": ["Here there is no value, as a carrier is spread over the cell at charge 0."]}, {"charges": "+1/−1", "above_valence_edge_in_hse06_ev": 3.45, "below_conduction_edge_in_hse06_ev": -0.68, "above_valence_edge_in_r2scan_ev": 2.48, "notes_on_hse06": ["Here it lies above the conduction edge, so charge −1 is at best metastable."]}], "vertical_levels": [{"from_charge": "−1", "to_charge": "0", "above_valence_edge_in_hse06_ev": 0.65, "below_conduction_edge_in_hse06_ev": 2.12}], "states_in_hse06": [{"charge": "+1", "unpaired_electrons": 0, "carriers": "on or beside the defect", "lowest_of_the_charges_tried_at_fermi_levels": "throughout the gap", "formation_energy_in_hse06_ev": -2.83, "formation_energy_in_r2scan_ev": -1.88, "correction_included_in_hse06_ev": 0.13, "bonds_of_the_added_H": "O at 0.96 Å", "unpaired_electrons_tried_in_either_method": [0], "starts": {"HSE06": 2, "r²SCAN": 22}, "largest_force_ev_per_angstrom": 0.008, "relaxed_positions_of_atoms_that_moved_over_0.15_angstrom": {"In20": [1.64, 7.99, 6.77], "In27": [0.47, 9.21, 3.25], "O38": [1.49, 9.46, 11.12], "O39": [9.6, 8.1, 3.37], "O41": [9.53, 5.57, 9.92], "O47": [1.46, 6.09, 1.05], "O48": [4.16, 7.0, 1.09], "O49": [4.97, 9.39, 4.47], "O55": [9.96, 10.06, 1.7], "O66": [1.0, 6.8, 9.14], "O67": [7.45, 8.08, 5.44], "O73": [1.54, 9.56, 5.3], "Zn99": [9.4, 8.65, 5.25], "Zn103": [3.12, 9.12, 3.99], "H106": [11.81, 6.61, 1.1]}}, {"charge": "0", "unpaired_electrons": 1, "carriers": "some spread over the cell", "bonds_of_the_added_H": "O at 0.96 Å", "atoms_with_most_spin": [{"atom": "In27", "spin": 0.03, "from_the_added_atom_angstrom": 2.8, "bonds": "O at 2.10, O at 2.10, O at 2.12, O at 2.16, O at 2.50 Å"}], "other_minima": [{"uncorrected_energy_over_this_in_hse06_ev": 0.07, "unpaired_electrons": 1}], "unpaired_electrons_tried_in_either_method": [1], "starts": {"HSE06": 2, "r²SCAN": 28}, "largest_force_ev_per_angstrom": 0.037, "relaxed_positions_of_atoms_that_moved_over_0.15_angstrom": {"In20": [1.65, 7.99, 6.83], "In27": [0.53, 9.08, 2.69], "O39": [9.64, 8.14, 3.22], "O41": [9.51, 5.57, 9.9], "O47": [1.47, 6.05, 1.02], "O48": [4.15, 6.99, 1.08], "O66": [0.98, 6.8, 9.12], "O67": [7.5, 8.1, 5.4], "O73": [1.63, 9.56, 5.44], "Zn99": [9.53, 8.67, 5.11], "H106": [11.76, 6.48, 1.12]}}, {"charge": "−1", "unpaired_electrons": 0, "formation_energy_in_hse06_ev": 4.07, "formation_energy_in_r2scan_ev": 3.09, "correction_included_in_hse06_ev": 0.15, "bonds_of_the_added_H": "In at 1.73 Å", "other_minima": [{"uncorrected_energy_over_this_in_hse06_ev": 0.08, "unpaired_electrons": 0}], "unpaired_electrons_tried_in_either_method": [0], "starts": {"HSE06": 3, "r²SCAN": 15}, "largest_force_ev_per_angstrom": 0.018, "relaxed_positions_of_atoms_that_moved_over_0.15_angstrom": {"In20": [1.63, 8.0, 6.9], "In27": [0.58, 8.72, 2.31], "O38": [1.54, 9.47, 11.11], "O39": [9.51, 8.15, 3.18], "O47": [1.97, 5.89, 0.76], "O67": [7.49, 8.11, 5.39], "O69": [6.04, 9.17, 7.77], "O73": [1.66, 9.59, 5.51], "O75": [8.26, 7.36, 11.7], "Zn99": [9.58, 8.7, 5.03], "H106": [10.99, 7.29, 0.96]}}]}